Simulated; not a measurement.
{"formula": "C30H48O2", "space_group": "P-1", "property": "spin–orbit splittings at the band edges", "method": {"name": "r²SCAN with spin–orbit coupling", "program": "dft", "known_error": "In our tests on 11 semiconductors with no atom heavier than tellurium, r²SCAN's split-off energies were typically 5% under the measured ones (in Carrier and Wei, arXiv:cond-mat/0403409), while its gaps are usually too narrow, and its spin splittings have had only one test against measurement (Sakano et al., arXiv:1205.3005)."}, "notes": ["The bands, and so the gap, were made self-consistent with spin–orbit coupling, with no atom moved.", "The crystal has an inversion, which with time reversal keeps every level twofold, so no band's spins are split.", "Coordinates of k are in the reciprocal axes of the conventional cell.", "The remaining notes are on the crystal's structure and ground state.", "In a crystal of molecules, the gap in r²SCAN+rVV10 was typically 35 to 45% narrower than by G₀W₀ in our tests."], "structure": {"cell": {"a": 7.247, "b": 9.117, "c": 10.245, "alpha": 69.09, "beta": 77.16, "gamma": 89.85}, "sites": [["C", "2i", 0.0459, 0.2567, 0.0333], ["C", "2i", 0.0435, 0.1986, 0.5143], ["C", "2i", 0.0659, 0.9498, 0.0321], ["C", "2i", 0.0801, 0.6712, 0.5466], ["C", "2i", 0.0738, 0.7954, 0.0306], ["C", "2i", 0.1775, 0.1602, 0.0976], ["C", "2i", 0.1784, 0.2455, 0.5896], ["C", "2i", 0.1882, 0.0092, 0.0968], ["C", "2i", 0.2166, 0.718, 0.6211], ["C", "2i", 0.3012, 0.1153, 0.6519], ["C", "2i", 0.3342, 0.5854, 0.6874], ["C", "2i", 0.4103, 0.5018, 0.1744], ["C", "2i", 0.4418, 0.9652, 0.2155], ["C", "2i", 0.4377, 0.1657, 0.7246], ["C", "2i", 0.4699, 0.6312, 0.7633], ["H", "2i", 0.0108, 0.4339, 0.3771], ["H", "2i", 0.0467, 0.9073, 0.41], ["H", "2i", 0.0401, 0.3749, 0.0352], ["H", "2i", 0.0963, 0.28, 0.6762], ["H", "2i", 0.1247, 0.1644, 0.427], ["H", "2i", 0.1363, 0.7576, 0.7047], ["H", "2i", 0.1599, 0.6363, 0.4594], ["H", "2i", 0.174, 0.7203, 0.0804], ["H", "2i", 0.2099, 0.011, 0.7291], ["H", "2i", 0.2698, 0.2056, 0.1465], ["H", "2i", 0.2391, 0.4827, 0.7639], ["H", "2i", 0.2699, 0.3507, 0.5139], ["H", "2i", 0.3116, 0.8203, 0.5441], ["H", "2i", 0.3115, 0.4672, 0.1218], ["H", "2i", 0.3271, 0.5388, 0.2585], ["H", "2i", 0.3581, 0.2008, 0.8112], ["H", "2i", 0.3618, 0.0026, 0.301], ["H", "2i", 0.3817, 0.079, 0.5657], ["H", "2i", 0.3882, 0.6676, 0.8488], ["H", "2i", 0.4154, 0.5462, 0.6036], ["H", "2i", 0.4372, 0.2649, 0.3133], ["H", "2i", 0.4695, 0.7312, 0.3528], ["H", "2i", 0.4703, 0.9321, 0.868], ["H", "2i", 0.4998, 0.6054, 0.0948], ["O", "2i", 0.3111, 0.9084, 0.1544]], "relaxed_in": "r²SCAN+rVV10", "starting_structure": "a measured one from the Crystallography Open Database"}, "values": {"r²SCAN_gap_without_the_coupling_eV": 3.16, "r²SCAN_gap_with_the_coupling_eV": 3.16, "valence_top_at": "zone-boundary point k = (0.5, −0.5, 0)", "conduction_bottom_at": "zone-boundary point k = (0.5, 0.5, 0.5)", "valence_spin_splitting_meV": 0, "valence_spin_splitting_coefficient_α_eV_Å": 0, "conduction_spin_splitting_meV": 0, "conduction_spin_splitting_coefficient_α_eV_Å": 0}, "ground_state": {"method": "r²SCAN+rVV10", "program": "dft", "energy_above_hull_meV_per_atom": 81, "magnetic_order": "none"}, "notes_on_the_results": {"notes": ["Without the coupling, neither edge is a threefold level that lies clear of the other bands, so no split-off energy is given.", "The remaining notes are on the crystal's structure and ground state.", "Its volume ends 9% smaller than in the measured structure from which it began. The calculation leaves out thermal and zero-point expansion."]}, "run_times": {"this_property": ["r²SCAN single point, 2 runs (80 atoms): 5 s (18 k-points) and 19 s (80 k-points) on 16 vCPUs.", "r²SCAN single point with band energies, 3 runs (80 atoms, 18 k-points): from 8 s (bands at 15 k-points) to 62 s (bands at 78 k-points) on 16 vCPUs, summing to 97 s.", "r²SCAN+SOC single point with band energies (80 atoms, 18 k-points, with a search for the band edges over many further k-points): 18 s on 16 vCPUs (AMD EPYC).", "Together these used 37 vCPU-minutes."]}}